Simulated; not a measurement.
{"formula": "In3AlAs4", "space_group": "P-43m", "property": "a dopant's or impurity's charge states, levels and formation energy", "of": {"defect": "Cd on In's site"}, "series": ["Guests on In's site in In3AlAs4 (P-43m)", "Cd on In's site in different crystals"], "results": {"r²SCAN+rVV10": {"method": {"name": "r²SCAN+rVV10 supercell at one k-point, searched from several starting structures in PBEsol, corrected for its size, and set against HSE06's band edges, with the energies of the states that are stable or nearly so from a larger supercell of 96 atoms at four k-points", "program": "VASP 6.6.1 for the supercells and the alignment of the band edges, and our DFT code for the host's permittivities, gap in HSE06 and competing phases, with our own scripts for the search, the relaxations and the size correction", "known_error": "As it's run here, 23 levels of single acceptors were 0.20 eV from measured ones on average, or 48% of their mean depth, and mostly too deep. It gave no value for 1 more, which may be the harder ones. The tests of the method as it's run here weren't blind: the calculation, and our rules for which values count, were refined after results on those cases had been seen, though nothing was fitted to them. With earlier builds and no larger supercell, a blind test missed our pass mark on 15 acceptors, whose depths were 0.20 eV from measured ones on average (75% of the mean depth), and mostly too large. Formation energies were checked only for 8 interstitial 3d metals in Si, and were 0.43 eV (16%) from measured ones on average, and mostly too low.", "formation_energies": "They are VASP's, all lowered by 0.01 eV, which is our DFT code's difference from it on single points at a charge of −1, each with its own elements. That is because VASP's PAW files here are lighter."}, "values": {"host_band_gap_in_HSE06_eV": 1.04, "stable_charges": [0, -1], "transition_levels": [{"charges": "0/-1", "above_valence_band_eV": 0.11, "below_conduction_band_eV": 0.92, "kind": "probably a shallow acceptor"}], "formation_energy_with_fermi_level_at_valence_band_top_eV": {"0": 0.81, "-1": 0.92}, "formation_energy_with_fermi_level_in_mid_gap_eV": 0.4, "growth_for_these_energies": {"favours_the_defect": "most", "chemical_potentials_from_elements_at_0_K_eV": {"Cd": -0.17, "In": -0.61}, "in_equilibrium_with": ["the phases into which the crystal would decompose, in its place", "solid CdAs from the Materials Project", "solid InAs from the Materials Project"]}, "unpaired_electrons": {"0": 1, "-1": 0}}, "bader_charges": {"method": "Bader's partition of r²SCAN+rVV10's density in our DFT code, on VASP's structures and spins, in units of e. They are usually much smaller than formal charges.", "by_the_cell's_charge": {"0": {"guest": 0.54, "atom_that_it_replaces": 0.84, "nearest_neighbours": [{"element": "As", "count": 4, "mean_charge": -1.1, "in_the_perfect_crystal": -1.15}]}, "−1": {"guest": 0.54, "atom_that_it_replaces": 0.84, "nearest_neighbours": [{"element": "As", "count": 4, "mean_charge": -1.17, "in_the_perfect_crystal": -1.15}]}}}, "second_code": {"method": "Our DFT code repeated the stable states in r²SCAN+rVV10 as single points on VASP's structures and spins, with its own PAW files and its own energies of the elements. It then searched each for a lower electronic state, with the spin free and the atoms held. The structures, the band edges, any change in a larger supercell and any hydrogen-like estimate are taken from the first calculation, so those aren't checked.", "levels_above_valence_band": {"(0/−1)": {"VASP_eV": 0.11, "dft_eV": 0.11, "difference_as_percent_of_the_gap": -0.4}}, "formation_energy_from_the_elements_in_mid_gap": {"VASP_eV": 0.84, "dft_eV": 0.83, "difference_as_percent": -0.8}, "search_by_charge": {"0": "It found no state more than 0.05 eV lower.", "−1": "It found no state more than 0.05 eV lower."}}}, "HSE06": {"method": {"name": "HSE06 supercell at one k-point, with the atoms relaxed from where r²SCAN+rVV10 left them after a search in PBEsol, and corrected for its size, with r²SCAN+rVV10's changes of energy in a larger supercell of 96 atoms at four k-points", "program": "Our DFT code, after the semilocal runs in VASP 6.6.1, with our own scripts for the search, the relaxations and the size correction", "known_error": "As it's run here, 22 levels of single acceptors were 0.12 eV from measured ones on average, or 29% of their mean depth. It gave no value for 2 more, which may be the harder ones. The tests of the method as it's run here weren't blind: the calculation, and our rules for which values count, were refined after results on those cases had been seen, though nothing was fitted to them."}, "values": {"host_band_gap_eV": 1.04, "stable_charges": [0, -1], "transition_levels": [{"charges": "0/-1", "above_valence_band_eV": 0.18, "doubt": "Its hole may be widely spread, which in so small a cell makes it too deep"}]}}, "DD-RSH-CAM": {"method": {"name": "DD-RSH-CAM supercell at one k-point, with the atoms relaxed from where r²SCAN+rVV10 left them after a search in PBEsol, and corrected for its size, with r²SCAN+rVV10's changes of energy in a larger supercell of 96 atoms at four k-points", "program": "Our DFT code, after the semilocal runs in VASP 6.6.1, with our own scripts for the search, the relaxations and the size correction", "known_error": "As it's run here, 20 levels of single acceptors were 0.53 eV from measured ones on average, or 122% of their mean depth, and mostly too deep. We count that as a miss. It gave no value for 4 more, which may be the harder ones. The tests of the method as it's run here weren't blind: the calculation, and our rules for which values count, were refined after results on those cases had been seen, though nothing was fitted to them."}, "values": {"host_band_gap_eV": 1.15, "stable_charges": [0, -1], "transition_levels": [{"charges": "0/-1", "above_valence_band_eV": 0.25, "below_conduction_band_eV": 0.91, "doubt": "Its hole may be widely spread, which in so small a cell makes it too deep"}]}}}, "formation_energy_from_the_elements_in_mid_gap": {"about": "The guest comes from its element at 0 K, and any atom that it replaces returns to its own, so no compound limits their chemical potentials. The Fermi level is in the middle of HSE06's gap, and each method has its own lowest charge there. The elements have r²SCAN's structures and magnetic orders in each method, but for weak moments and moves worth under 0.05 eV, and any change that r²SCAN found in a larger supercell is added in each. Unless it's noted otherwise, the r²SCAN and rev-vdW-DF2 values are VASP's, shifted by our DFT code's difference from it on single points in r²SCAN. The HSE06 value comes from the same code and supercells as its levels, with no dispersion forces. The rev-vdW-DF2 value comes from single points in VASP on r²SCAN's structures and spins, at each charge within 0.5 eV of the lowest in r²SCAN. HSE06's and rev-vdW-DF2's formation energies haven't been checked against measurements.", "r²SCAN+rVV10": {"program": "VASP, shifted towards our DFT code", "charge": -1, "energy_eV": 0.83}, "HSE06": {"program": "our DFT code", "charge": -1, "energy_eV": 0.81, "by_charge_with_fermi_level_at_valence_band_top_eV": {"0": 1.15, "−1": 1.33}}, "rev-vdW-DF2": {"program": "VASP, shifted towards our DFT code", "charge": -1, "energy_eV": 0.67}, "agreement": {"on_the_sign": "they agree", "spread_eV": 0.16, "spread_as_percent_of_the_mean_size": 21}}, "explaining_quantities": {"about": "These are for the first supercell, and the charges that came out stable, except those whose energy is only an estimate. Each functional relaxes from the last one's structure, and stops once it's predicted to gain under 8 meV more (16 in r²SCAN, after its first step), so distances may be a few hundredths of an Å off its own minimum, or still the last one's. One k-point can split bonds that should be equal, by as much as 6% for a soft centre in a narrow gap, and so a splitting of that size doesn't show a real distortion. A guest's move off its site may be false too. Orbitals are Kohn–Sham ones at the supercell's one k-point, which misses the band edges, and count from that functional's own valence-band top with no correction for the cell's charge, so they aren't transition levels. The nearest atoms needn't all be bonded.", "host_band_edges_on_r²SCAN+rVV10's_structure_with_the_mean_potentials_aligned": {"r²SCAN+rVV10": {"valence_band_top_eV": 0.0, "conduction_band_bottom_eV": 0.74}, "HSE06": {"valence_band_top_eV": -0.17, "conduction_band_bottom_eV": 0.87}}, "host_static_permittivity_in_r²SCAN_principal_values": [13.6, 13.6, 13.6], "r²SCAN+rVV10": {"moments_and_shares": "within VASP's atomic spheres", "nearest_atoms_of_the_replaced_atom_Å": {"As": [2.62, 2.62, 2.62, 2.63]}, "by_charge": {"0": {"nearest_atoms_Å": {"As": [2.62, 2.62, 2.64, 2.65]}, "guest_off_its_site_Å": 0.0, "largest_move_of_a_host_atom_Å": 0.06, "the_cell's_moment_μB": 1, "moment_on_the_guest_μB": 0.03, "highest_filled_orbital": {"eV": -0.36, "percent_on_the_guest": 5}, "lowest_empty_orbital": {"eV": -0.21, "percent_on_the_guest": 6}}, "-1": {"nearest_atoms_Å": {"As": [2.62, 2.62, 2.62, 2.62]}, "guest_off_its_site_Å": 0.0, "largest_move_of_a_host_atom_Å": 0.05, "the_cell's_moment_μB": 0, "highest_filled_orbital": {"eV": -0.25, "percent_on_the_guest": 7}, "lowest_empty_orbital": {"eV": 2.16, "percent_on_the_guest": 1}}}}, "HSE06": {"moments_and_shares": "Hirshfeld's and Voronoi's, in our DFT code", "nearest_atoms_of_the_replaced_atom_Å": {"As": [2.62, 2.62, 2.62, 2.63]}, "by_charge": {"0": {"no_atom_moved_in_this_functional": true, "nearest_atoms_Å": {"As": [2.62, 2.62, 2.64, 2.65]}, "guest_off_its_site_Å": 0.0, "largest_move_of_a_host_atom_Å": 0.06, "the_cell's_moment_μB": 1, "moment_on_the_guest_μB": 0.06, "highest_filled_orbital": {"eV": -0.42, "percent_on_the_guest": 4}, "lowest_empty_orbital": {"eV": -0.04, "percent_on_the_guest": 7}}, "-1": {"no_atom_moved_in_this_functional": true, "nearest_atoms_Å": {"As": [2.62, 2.62, 2.62, 2.62]}, "guest_off_its_site_Å": 0.0, "largest_move_of_a_host_atom_Å": 0.05, "the_cell's_moment_μB": 0, "highest_filled_orbital": {"eV": -0.3, "percent_on_the_guest": 6}, "lowest_empty_orbital": {"eV": 2.51, "percent_on_the_guest": 1}}}}, "DD-RSH-CAM": {"moments_and_shares": "Hirshfeld's and Voronoi's, in our DFT code", "nearest_atoms_of_the_replaced_atom_Å": {"As": [2.62, 2.62, 2.62, 2.63]}, "by_charge": {"0": {"no_atom_moved_in_this_functional": true, "nearest_atoms_Å": {"As": [2.62, 2.62, 2.64, 2.65]}, "guest_off_its_site_Å": 0.0, "largest_move_of_a_host_atom_Å": 0.06, "the_cell's_moment_μB": 1, "moment_on_the_guest_μB": 0.06, "highest_filled_orbital": {"eV": -0.41, "percent_on_the_guest": 4}, "lowest_empty_orbital": {"eV": 0.08, "percent_on_the_guest": 6}}, "-1": {"no_atom_moved_in_this_functional": true, "nearest_atoms_Å": {"As": [2.62, 2.62, 2.62, 2.62]}, "guest_off_its_site_Å": 0.0, "largest_move_of_a_host_atom_Å": 0.05, "the_cell's_moment_μB": 0, "highest_filled_orbital": {"eV": -0.29, "percent_on_the_guest": 6}, "lowest_empty_orbital": {"eV": 2.54, "percent_on_the_guest": 1}}}}}, "structure": {"host": {"relaxed_in": "r²SCAN+rVV10", "relaxed_by": "our DFT code", "cell": {"a": 5.973}, "sites": [["In", "3c", 0, 0.5, 0.5], ["Al", "1a", 0, 0, 0], ["As", "4e", 0.2392, 0.2392, 0.2392]], "starting_structure": "an ordered model of a disordered alloy, made by putting other elements into a structure from the Materials Project or the Crystallography Open Database and relaxing it with the learned potential PET-OMat"}, "defect_in_r²SCAN+rVV10": {"supercell_vectors_Å": [[-5.973, -5.973, 5.973], [-5.973, 5.973, 5.973], [-5.973, 0.0, -11.945]], "the_16_nearest_atoms_from_the_guest_by_charge_Å": {"0": [["As", 1.39, -1.56, -1.57], ["As", -1.39, -1.56, 1.58], ["As", -1.39, 1.6, -1.58], ["As", 1.39, 1.6, 1.58], ["In", 2.95, 0.0, 2.98], ["In", -2.95, 0.0, -2.97], ["In", 2.95, -2.99, -0.02], ["In", -2.95, -2.98, 0.03], ["In", 2.95, -0.02, -2.98], ["In", -2.96, -0.02, 2.98], ["In", -2.96, 2.98, -0.01], ["In", 2.96, 2.98, 0.01], ["Al", 0.02, -3.01, -3.0], ["Al", -0.02, -3.0, 3.01], ["Al", 0.0, 3.02, -3.01], ["Al", -0.01, 3.02, 3.01]], "-1": [["As", 1.4, -1.57, -1.55], ["As", 1.41, 1.56, 1.57], ["As", -1.41, 1.55, -1.57], ["As", -1.41, -1.57, 1.56], ["In", 2.96, 2.97, 0.03], ["In", -2.96, 2.97, -0.03], ["In", 2.96, -0.04, -2.97], ["In", 2.96, 0.02, 2.98], ["In", -2.97, -0.04, 2.97], ["In", -2.97, 0.02, -2.98], ["In", 2.97, -2.99, -0.03], ["In", -2.97, -2.99, 0.03], ["Al", -0.02, 2.98, -2.99], ["Al", 0.02, 2.99, 2.99], ["Al", 0.03, -3.0, -2.99], ["Al", -0.04, -3.0, 2.99]]}}}, "notes": {"on all the methods": ["Charges from +3 to −1 were calculated, in a supercell of 48 atoms whose images lie 10.3 Å apart. There, at one mean-value k-point, away from Γ, VASP relaxed 29 defect structures with PBEsol, and then, with r²SCAN+rVV10, the best at each charge that the defect held. A relaxation stops, often at its first step in the second functional, once it is predicted to gain under 4 meV more in the first or 8 meV in the second (16 after its first step), and that gain is counted. One that runs out of steps may have up to 50 meV left. The size correction (after Kumagai and Oba) uses a static permittivity of 13.6. Of the structures in PBEsol, 8 began from random distortions, at charges of 0 and −1. Where PBEsol left other forms near the best there, the lowest few were relaxed in r²SCAN+rVV10 too. Last, three in PBEsol began from the best structure of a nearby charge. That stage found no clearly lower state that is counted.", "Only the nearest neighbours are listed, so longer bonds may be left out.", "Every value leaves out spin–orbit coupling, which in r²SCAN+rVV10 narrows the host's gap by 0.10 eV (14%).", "The host was relaxed with its symmetry kept. On a coarser k-mesh that both codes took, VASP's gap with the supercell's PAW files differs from our DFT code's in HSE06 by −0.013 eV (−1.3%), and in DD-RSH-CAM by −0.074 eV (−6.4%). The conduction-band bottom is set by our DFT code's gap, so depths below it from VASP's cells would change by as much against VASP's own.", "DD-RSH-CAM's share of exact exchange comes from the electronic permittivity in r²SCAN, and wasn't made self-consistent. Fitted to the screening in the random-phase approximation on r²SCAN's bands, its inverse range is 1.17 Å⁻¹.", "The search can still miss a lower structure. In 91 settled defects of a random sample, twelve further random starting structures at each charge that they held lowered the least energy at some Fermi level by over 0.1 eV in 11, in r²SCAN's first supercell. The median of those falls was 0.4 eV (17% of the gap), and the largest 1.9 eV. Counting unstable charges too, 27 of 424 states fell by over 0.1 eV. This record's values include no such further random structures.", "To scale any error here, 0.1 eV is 9.6% of this crystal's gap in HSE06. The tests and other runs of ours that the methods' notes cite mostly used earlier builds of the programs."], "on r²SCAN+rVV10": ["Aligned by the mean electrostatic potential, HSE06's valence-band top lies 0.17 eV below r²SCAN+rVV10's, and its conduction-band bottom 0.13 eV above r²SCAN+rVV10's, whose gap is 0.74 eV with the supercell's settings. Unless it is said below, a deep level stays put while those edges move, so its depth changes by that edge's shift.", "With r²SCAN+rVV10, VASP also relaxed the states that are stable or nearly so in a larger supercell, of 96 atoms whose images lie 14.6 Å apart, and corrected them likewise. That changed their energies by −0.27 eV at 0 and −0.01 eV at −1. In that cell they and the perfect crystal were last relaxed with four k-points in place of one, which by itself changed their energies by up to 0.01 eV, except that a state with a trapped or a widely spread carrier kept one, and takes that change from a state without it. The results include those changes, while the structures are the first cell's. Any other charge takes the change of the nearest one that was repeated. Counting from the valence-band top, the first cell alone gave (0/−1) shallow, about 0.043 eV from the valence-band top by a hydrogen-like model.", "At a charge of 0 the hole has a wide orbital made of the band's own states, so that hole's energy is counted from the valence-band top, and moves with it from r²SCAN to HSE06.", "At a charge of −1, it has 4 As at 2.62 Å, where In had 4 As at 2.63 Å. At a charge of 0, with one unpaired electron, it has 4 As at 2.62 to 2.65 Å, where In had 4 As at 2.63 Å.", "These energies put the crystal 8 meV per atom above its competing phases of other formulas, which is within the functional's error, so it is taken as level with them, which narrows the chemical potentials' range or fixes them.", "With the Fermi level at the valence-band top, the formation energy is 3.63 eV at a charge of +3, 2.81 eV at +2 and 1.22 eV at +1. By these runs those charges are never stable, and in a larger cell the defect may not keep them.", "With the Fermi level less than 0.12 eV below the conduction-band bottom its energy is below zero, so it would form until it had pushed the Fermi level back.", "The level (0/−1) is probably shallow, since nearly all of its depth is the correction for the cell's size.", "The chemical potentials rest on energies at 0 K in r²SCAN+rVV10, by our DFT code, of the elements, the host and any competing phases, each relaxed within its symmetry and searched for lower magnetic states in small cells. Those phases were picked from lists of known and predicted crystals by earlier calculations and learned potentials' estimates, so one may have been missed. Unmeasured cells that seem to be only the host with a little of the guest weren't counted.", "The formation energy depends only on the difference between the two chemical potentials, and other pairs may give the same."], "on HSE06": ["Our DFT code then relaxed the perfect cell and six of the defect's structures in HSE06, on the same lattice but without dispersion forces. The perfect cell's atoms hardly moved. The valence-band top and the gap of 1.04 eV are HSE06's by our DFT code for the crystal's own cell, whose atoms were relaxed likewise, but on a k-mesh and with its symmetry kept. That hardly changed the gap.", "A carrier is widely spread in the hybrid. In so small a cell such a hole's exchange with itself and the size correction tend to make its level too deep, and it may really be shallow.", "At each structure's end our DFT code searched for a lower electronic state, with the net spin free. The atoms were held in that search, so it can miss a state that is lower only once they have moved. For the states that count it found none more than 0.03 eV lower.", "With r²SCAN+rVV10, VASP also relaxed the states that are stable or nearly so in a larger supercell, of 96 atoms whose images lie 14.6 Å apart, and corrected them likewise. That changed their energies by −0.27 eV at 0 and −0.01 eV at −1. In that cell they and the perfect crystal were last relaxed with four k-points in place of one, which by itself changed their energies by up to 0.01 eV, except that a state with a trapped or a widely spread carrier kept one, and takes that change from a state without it. HSE06 wasn't run in that cell, and its energies at those charges are given the same changes. Any other charge takes the change of the nearest one that was repeated.", "As the Fermi level rises through the gap, the defect's charge goes from 0 to −1. (0/−1) lies 0.18 eV above the valence-band top and 0.86 eV below the conduction-band bottom. No positive state was found to be stable in the gap (though the crossing (+1/0) lies only 0.37 eV inside the valence band).", "Counting from the valence-band top, the study from r²SCAN+rVV10's energies, in the same gap, has (0/−1) at 0.11 eV.", "At a charge of −1, it has 4 As at 2.62 Å, where In had 4 As at 2.63 Å. At a charge of 0, with one unpaired electron and 36% of the atoms' spin on two As and one Cd, it has 4 As at 2.62 to 2.65 Å, where In had 4 As at 2.63 Å.", "The defect's own relaxation in HSE06 gained 0.33 eV at +3, 0.20 eV at +2, 0.00 eV at +1, 0.00 eV at 0 and 0.00 eV at −1. At a charge of 0 a carrier has a wide orbital, which in so small a cell gains up to 0.10 eV too much by exchange with itself, so it may be bound that much less.", "The following capture's numbers are only for information, and aren't settled, since a carrier has a wide orbital, which so small a cell confines. At a charge of 0 the defect can capture an electron from the conduction-band bottom, which frees 0.86 eV. The atoms then move, by 1.1 amu^½ Å in mass-weighted distance, and give 0.06 eV to phonons, so the emission peaks at 0.80 eV. Of that relaxation, 0.02 eV is the correction for the cell's size, mostly for the ions' polarisation beyond it. The motion and its forces are only those within the cell. They relax too little within the cell for the phonons' energy to be told from noise, but by a classical estimate the band is 0.13 eV wide at half its height at 300 K. As it came, that energy is 24 meV, for a Huang–Rhys factor of 2.4, which is only for information. The two states' parabolas cross 2.8 eV up, which is the classical barrier to capture without light. Any error in HSE06's gap passes into these energies."], "on DD-RSH-CAM": ["Our DFT code then relaxed the perfect cell and six of the defect's structures in DD-RSH-CAM, on the same lattice but without dispersion forces. The perfect cell's atoms hardly moved. The valence-band top and the gap of 1.15 eV are DD-RSH-CAM's by our DFT code for the crystal's own cell, whose atoms were relaxed likewise, but on a k-mesh and with its symmetry kept. That hardly changed the gap. DD-RSH-CAM's share of exact exchange falls from 100% at short range to 9% at long range, which is the inverse of the crystal's electronic permittivity, and is half way between at 0.4 Å.", "A carrier is widely spread in the hybrid. In so small a cell such a hole's exchange with itself and the size correction tend to make its level too deep, and it may really be shallow.", "At each structure's end our DFT code searched for a lower electronic state, with the net spin free. The atoms were held in that search, so it can miss a state that is lower only once they have moved. For the states that count it found none more than 0.03 eV lower.", "With r²SCAN+rVV10, VASP also relaxed the states that are stable or nearly so in a larger supercell, of 96 atoms whose images lie 14.6 Å apart, and corrected them likewise. That changed their energies by −0.27 eV at 0 and −0.01 eV at −1. In that cell they and the perfect crystal were last relaxed with four k-points in place of one, which by itself changed their energies by up to 0.01 eV, except that a state with a trapped or a widely spread carrier kept one, and takes that change from a state without it. DD-RSH-CAM wasn't run in that cell, and its energies at those charges are given the same changes. Any other charge takes the change of the nearest one that was repeated.", "As the Fermi level rises through the gap, the defect's charge goes from 0 to −1. (0/−1) lies 0.25 eV above the valence-band top and 0.91 eV below the conduction-band bottom. No positive state was found to be stable in the gap (though the crossing (+1/0) lies only 0.30 eV inside the valence band).", "Counting from the valence-band top, the study from r²SCAN+rVV10's energies, in HSE06's gap of 1.0 eV, has (0/−1) at 0.11 eV. That puts (0/−1) 0.92 eV below HSE06's conduction-band bottom.", "At a charge of −1, it has 4 As at 2.62 Å, where In had 4 As at 2.63 Å. At a charge of 0, with one unpaired electron, it has 4 As at 2.62 to 2.65 Å, where In had 4 As at 2.63 Å.", "The defect's own relaxation in DD-RSH-CAM gained 0.17 eV at +3, 0.14 eV at +2, 0.00 eV at +1, 0.00 eV at 0 and 0.00 eV at −1. At a charge of 0 a carrier has a wide orbital, which in so small a cell gains up to 0.16 eV too much by exchange with itself, so it may be bound that much less.", "The following capture's numbers are only for information, and aren't settled, since a carrier has a wide orbital, which so small a cell confines. At a charge of 0 the defect can capture an electron from the conduction-band bottom, which frees 0.91 eV. The atoms then move, by 1.1 amu^½ Å in mass-weighted distance, and give 0.05 eV to phonons, so the emission peaks at 0.86 eV. Of that relaxation, 0.02 eV is the correction for the cell's size, mostly for the ions' polarisation beyond it. The motion and its forces are only those within the cell. They relax too little within the cell for the phonons' energy to be told from noise, but by a classical estimate the band is 0.12 eV wide at half its height at 300 K. As it came, that energy is 24 meV, for a Huang–Rhys factor of 2.1, which is only for information. The two states' parabolas cross 3.5 eV up, which is the classical barrier to capture without light. Any error in DD-RSH-CAM's gap passes into these energies."]}, "run_times": ["HSE06 single point, with a search for lower states, in our DFT code, 2 runs (48 atoms): 138 to 209 s each on 8 vCPUs (AMD EPYC, Intel Xeon).", "HSE06 relaxation, with a search for lower states, in our DFT code, 8 runs (48 atoms): 60 to 1,852 s each on 8 vCPUs (AMD EPYC, Intel Xeon).", "HSE06 band edges of the host in our DFT code (8 atoms): 7 s on 16 vCPUs (AMD EPYC).", "HSE06 relaxation of the host's own cell in our DFT code (8 atoms): 22 s on 8 vCPUs (Intel Xeon).", "HSE06 band edges of the host in our DFT code (8 atoms): 18 s on 8 vCPUs (AMD EPYC).", "DD-RSH-CAM single point, with a search for lower states, in our DFT code, 2 runs (48 atoms): 111 to 179 s each on 8 vCPUs (AMD EPYC).", "DD-RSH-CAM relaxation, with a search for lower states, in our DFT code, 7 runs (48 atoms): 82 to 2,148 s each on 8 vCPUs (AMD EPYC, Intel Xeon).", "DD-RSH-CAM band edges of the host in our DFT code (8 atoms): 8 s on 16 vCPUs (AMD EPYC).", "DD-RSH-CAM relaxation of the host's own cell in our DFT code (8 atoms): 57 s on 8 vCPUs (Intel Xeon).", "DD-RSH-CAM band edges of the host in our DFT code (8 atoms): 63 s on 8 vCPUs (Intel Xeon).", "HSE06 single point of a reference in our DFT code, 2 runs (1 to 2 atoms): 15 to 17 s each on 8 vCPUs (AMD EPYC).", "r²SCAN+rVV10 single point, with a search for lower states, in our DFT code, 3 runs (48 atoms): 31 to 200 s each on 8 vCPUs (AMD EPYC, Intel Xeon).", "r²SCAN+rVV10 single point of a reference in our DFT code, 2 runs (1 to 2 atoms): 3 to 4 s each on 8 vCPUs (AMD EPYC)."]}